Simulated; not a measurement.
{"material": "amorphous ZrO₂ on monolayer WS₂", "family": "amorphous insulators on monolayer channels", "design": {"channel": "WS2", "host": "Zr", "guest": null, "share": 0.2, "nitrogen": 0}, "what": "one periodic stack of amorphous ZrO₂ and monolayer WS₂, with two interfaces", "formula": "W12Zr37H8O78S24", "method": "A stack is periodic, with one perfect trigonal prismatic sheet of 12 formula units between the two faces of a film of the insulator. The film was melted and quenched alone by the learned potential PET-MAD, with every mass set to 25 u, and four hydrogens on each face, which extra anions balance (two H₂O in an oxide). Restraints kept it within 21 Å, the anions apart, and each hydrogen on an anion near its face. That potential, with D3's dispersion, laid the sheet on the film and set the stack's height. Then r²SCAN+rVV10 relaxed its atoms for up to about eight steps at Γ, and r²SCAN at one other k-point lined up the sheet and the film's middle by the potentials at their atoms. The insulator's edges are medians over 6 cells of the glass alone, which PET-MAD quenched and r²SCAN relaxed. They are from PBE0 with 1/ε∞ of exact exchange, in one snapshot of PET-MAD's zero-point and 300 K vibrations. The sheet is cut from the 2H crystal, as r²SCAN+rVV10 relaxes that. Its edges are the free sheet's in HSE06, each moved as spin–orbit coupling moves r²SCAN's. The code is our DFT code, but for the crystal, the spin–orbit shifts and the glass's ε∞, which are VASP's.", "check_against_measurements": {"summary": "This method failed its check, against 20 barriers for holes by photoemission on MoS₂ and WS₂ of one or more layers. A change of insulator was 1.31 eV off (root mean square), where 0.5 was allowed and predicting no change gives 1.28. The values were 1.0 eV off, and the worst, one each of TiO₂ and ZnO, 2.5 eV. Three changes of channel on silica were 0.95 eV off, against 0.57. Six conduction edges by internal photoemission were from 0.4 eV too low to 1.4 eV too high. These figures are from before hydrogen was tethered to the anions in the melt. The channel's gap, which the barrier for electrons subtracts, is unchecked, as are the density, the permittivity and the bonds.", "properties": {}}, "caveats": ["The barriers rest on the dipoles of the film's faces, which the potential and the assumed amount of hydrogen set, and the standard errors leave that out. The potential feels no long-range field, and nothing keeps a film unpolarised. So a stack's barriers are for the film's middle, between faces whose own can differ by 2 eV. An insulator that is grown on a sheet may meet it quite differently, and its screening of the sheet's gap isn't included.", "A stack has a gap if r²SCAN gives it over 0.3 eV at its one k-point. The others are averaged in, and the mean is unsound if they are the majority.", "By our own rule, a cell is partly crystallised if its cations' strongest Bragg peak is over half a perfect crystal's. Glassy ones have 0.15 to 0.4 of it, and some lie between.", "The hybrid's gaps of these glasses can miss those of real films by about 2 eV either way. Silica's is 9.9 eV against a measured 8.9 (Afanas'ev and Stesmans, 2000).", "The quick quench leaves defects in some films, such as molecules of water, or silicon with under four anions."], "against_photoemission": "In this design's mean, the barrier for holes is 0.22 eV below one group's measured value.", "this_stack": {"electron_barrier_ev": 1.372, "hole_barrier_ev": 1.986, "r2scan_gap_at_one_k_point_ev": 2.448}, "mean_of_all_stacks": {"electron_barrier_ev": 1.363, "hole_barrier_ev": 1.994, "percent_with_a_gap": 100.0}, "partly_crystallised": false, "strongest_bragg_peak_of_the_cations": 0.211, "closest_pair_across_without_hydrogen": {"atoms": "S–O", "angstrom": 2.85}, "hydrogens_on_no_anion": 0, "oxygens_with_two_or_more_hydrogens": 0, "quench_ps": 14.4, "structure_from_learned_potential": {"lattice_angstrom": [[10.97, 0.0, 0.0], [-5.485, 9.5, 0.0], [0.0, 0.0, 23.433]], "sites_fractional": [["W", 0.1399, 0.6513, 0.07], ["S", 0.8042, 0.3162, 0.0053], ["S", 0.8072, 0.3186, 0.1378], ["W", 0.3065, 0.9842, 0.0702], ["S", 0.9722, 0.65, 0.0034], ["S", 0.9738, 0.6523, 0.1368], ["W", 0.1395, 0.151, 0.0697], ["S", 0.8055, 0.8178, 0.0034], ["S", 0.8075, 0.8182, 0.1368], ["W", 0.3051, 0.4833, 0.0693], ["S", 0.9722, 0.1514, 0.0033], ["S", 0.9741, 0.1518, 0.137], ["W", 0.4723, 0.8185, 0.0701], ["S", 0.1382, 0.4836, 0.0031], ["S", 0.1406, 0.485, 0.1365], ["W", 0.4728, 0.3176, 0.0703], ["S", 0.14, 0.9842, 0.0032], ["S", 0.1394, 0.9846, 0.1365], ["W", 0.6411, 0.6515, 0.0702], ["S", 0.3073, 0.3178, 0.0028], ["S", 0.306, 0.3184, 0.1364], ["W", 0.807, 0.9849, 0.0705], ["S", 0.4733, 0.6518, 0.0037], ["S", 0.473, 0.6505, 0.1347], ["W", 0.6386, 0.151, 0.0715], ["S", 0.3065, 0.818, 0.0032], ["S", 0.3061, 0.8177, 0.1369], ["W", 0.8066, 0.4846, 0.0708], ["S", 0.4734, 0.1513, 0.0039], ["S", 0.4715, 0.1513, 0.1375], ["W", 0.9734, 0.8178, 0.0697], ["S", 0.6404, 0.4849, 0.0045], ["S", 0.6396, 0.4849, 0.1371], ["W", 0.9728, 0.3174, 0.0705], ["S", 0.6397, 0.9859, 0.0049], ["S", 0.6391, 0.9833, 0.1374], ["O", 0.3917, 0.6676, 0.2558], ["Zr", 0.405, 0.5634, 0.8056], ["Zr", 0.7309, 0.5916, 0.573], ["O", 0.0845, 0.4529, 0.6249], ["O", 0.3112, 0.8801, 0.4576], ["O", 0.3516, 0.3599, 0.8265], ["O", 0.4846, 0.1969, 0.6478], ["O", 0.7021, 0.8859, 0.7704], ["O", 0.285, 0.3515, 0.4357], ["O", 0.0239, 0.3003, 0.744], ["O", 0.5712, 0.6705, 0.3763], ["Zr", 0.2944, 0.2065, 0.6255], ["O", 0.9219, 0.6178, 0.5784], ["Zr", 0.3383, 0.4642, 0.5184], ["O", 0.6582, 0.5588, 0.6559], ["O", 0.6195, 0.0079, 0.4226], ["O", 0.401, 0.6412, 0.5717], ["Zr", 0.3289, 0.7797, 0.5426], ["Zr", 0.7217, 0.7392, 0.7141], ["O", 0.5616, 0.4095, 0.4123], ["O", 0.3902, 0.408, 0.3172], ["O", 0.6724, 0.9265, 0.8759], ["O", 0.0534, 0.9516, 0.5391], ["Zr", 0.0771, 0.8981, 0.7613], ["O", 0.7992, 0.9361, 0.664], ["Zr", 0.9211, 0.4949, 0.5142], ["O", 0.5075, 0.0145, 0.7313], ["O", 0.3551, 0.2875, 0.7052], ["Zr", 0.0829, 0.9459, 0.3535], ["O", 0.0007, 0.4769, 0.4318], ["O", 0.9153, 0.1215, 0.4463], ["O", 0.3057, 0.4774, 0.731], ["O", 0.1813, 0.5061, 0.8306], ["O", 0.0597, 0.2136, 0.8454], ["O", 0.0747, 0.1434, 0.6275], ["O", 0.4737, 0.0548, 0.8525], ["O", 0.8349, 0.0489, 0.5504], ["O", 0.5349, 0.7201, 0.6688], ["O", 0.3518, 0.2168, 0.5391], ["Zr", 0.9752, 0.9285, 0.6225], ["O", 0.1529, 0.5931, 0.7116], ["Zr", 0.0684, 0.3142, 0.4129], ["O", 0.2047, 0.512, 0.3687], ["O", 0.6009, 0.1905, 0.347], ["Zr", 0.7269, 0.6248, 0.4085], ["O", 0.308, 0.9433, 0.5697], ["O", 0.0118, 0.9251, 0.2765], ["O", 0.3003, 0.0568, 0.3449], ["O", 0.5764, 0.3493, 0.8924], ["Zr", 0.7598, 0.4654, 0.8515], ["O", 0.8549, 0.2146, 0.6581], ["O", 0.2249, 0.8513, 0.7314], ["O", 0.5477, 0.6374, 0.875], ["Zr", 0.3899, 0.5872, 0.3286], ["Zr", 0.8531, 0.0881, 0.7288], ["O", 0.3174, 0.7651, 0.6327], ["O", 0.5543, 0.8848, 0.5214], ["O", 0.7148, 0.7899, 0.4674], ["Zr", 0.3649, 0.9562, 0.6671], ["O", 0.5798, 0.5651, 0.7606], ["O", 0.7797, 0.7938, 0.5792], ["Zr", 0.0189, 0.2688, 0.5843], ["O", 0.0876, 0.7761, 0.8235], ["Zr", 0.1942, 0.2535, 0.7686], ["Zr", 0.9585, 0.4232, 0.6986], ["O", 0.9222, 0.2855, 0.3535], ["Zr", 0.7215, 0.11, 0.4969], ["O", 0.2767, 0.3867, 0.6022], ["Zr", 0.7905, 0.3496, 0.3735], ["O", 0.1128, 0.3533, 0.5077], ["Zr", 0.564, 0.3187, 0.4936], ["O", 0.779, 0.157, 0.7941], ["O", 0.1263, 0.0283, 0.4378], ["O", 0.6783, 0.3836, 0.5678], ["O", 0.7893, 0.5666, 0.4815], ["O", 0.3559, 0.6426, 0.4673], ["O", 0.5349, 0.4925, 0.5221], ["O", 0.3986, 0.7945, 0.3706], ["O", 0.8564, 0.2986, 0.5525], ["Zr", 0.1818, 0.6807, 0.7896], ["O", 0.3993, 0.7556, 0.8011], ["Zr", 0.2563, 0.0196, 0.5005], ["O", 0.9323, 0.7926, 0.6854], ["Zr", 0.5741, 0.3895, 0.708], ["Zr", 0.5466, 0.799, 0.4367], ["O", 0.8695, 0.3894, 0.8881], ["O", 0.5773, 0.1426, 0.5337], ["O", 0.7405, 0.3035, 0.4569], ["Zr", 0.9204, 0.9522, 0.4749], ["O", 0.1233, 0.1775, 0.352], ["Zr", 0.6293, 0.8579, 0.6031], ["O", 0.9565, 0.9556, 0.8828], ["Zr", 0.9713, 0.3401, 0.8316], ["Zr", 0.1947, 0.6654, 0.4192], ["O", 0.2377, 0.0941, 0.7962], ["Zr", 0.6766, 0.2205, 0.6166], ["Zr", 0.4495, 0.0168, 0.3824], ["O", 0.7537, 0.3792, 0.6808], ["O", 0.7907, 0.6411, 0.8845], ["O", 0.9351, 0.483, 0.7822], ["O", 0.096, 0.7531, 0.3684], ["Zr", 0.7677, 0.8007, 0.8539], ["Zr", 0.3049, 0.5755, 0.6563], ["O", 0.1932, 0.006, 0.6556], ["O", 0.6076, 0.3312, 0.7853], ["O", 0.5819, 0.0054, 0.6269], ["Zr", 0.5658, 0.9729, 0.805], ["O", 0.1348, 0.6493, 0.5085], ["O", 0.8985, 0.8308, 0.3977], ["O", 0.0175, 0.058, 0.7431], ["O", 0.8231, 0.5476, 0.3586], ["O", 0.8555, 0.7742, 0.7837], ["O", 0.4214, 0.1491, 0.4418], ["Zr", 0.3623, 0.2725, 0.3779], ["Zr", 0.441, 0.2125, 0.8374], ["H", 0.9975, 0.6755, 0.3606], ["H", 0.9741, 0.916, 0.2389], ["H", 0.1065, 0.1978, 0.3137], ["H", 0.414, 0.6703, 0.2159], ["H", 0.024, 0.1191, 0.863], ["H", 0.0229, 0.9278, 0.8951], ["H", 0.6529, 0.9395, 0.915], ["H", 0.556, 0.561, 0.8918]]}, "structure_after_r2scan": {"lattice_angstrom": [[10.97, 0.0, 0.0], [-5.485, 9.5, 0.0], [0.0, 0.0, 23.433]], "sites_fractional": [["W", 0.0691, 0.6223, 0.068], ["S", 0.7343, 0.2885, 0.001], ["S", 0.7352, 0.2892, 0.135], ["W", 0.2361, 0.9556, 0.0683], ["S", 0.9031, 0.6217, 0.001], ["S", 0.9022, 0.6222, 0.1349], ["W", 0.0687, 0.1226, 0.0673], ["S", 0.7367, 0.7895, 0.0002], ["S", 0.7357, 0.7895, 0.1343], ["W", 0.2342, 0.4542, 0.067], ["S", 0.9024, 0.1235, 0.0], ["S", 0.9019, 0.1222, 0.1343], ["W", 0.4013, 0.7892, 0.0672], ["S", 0.0682, 0.4556, 0.0006], ["S", 0.0687, 0.4549, 0.1346], ["W", 0.4019, 0.2896, 0.0676], ["S", 0.0705, 0.9552, 0.0015], ["S", 0.0683, 0.9559, 0.1345], ["W", 0.5694, 0.6229, 0.0671], ["S", 0.2354, 0.2883, 0.9999], ["S", 0.2348, 0.2888, 0.1345], ["W", 0.7358, 0.9562, 0.0672], ["S", 0.4012, 0.6221, 0.0], ["S", 0.4011, 0.6211, 0.1322], ["W", 0.5686, 0.1231, 0.0679], ["S", 0.2346, 0.7891, 0.0005], ["S", 0.236, 0.7887, 0.1351], ["W", 0.7353, 0.4556, 0.0678], ["S", 0.4014, 0.1224, 0.0008], ["S", 0.4024, 0.1235, 0.135], ["W", 0.9023, 0.7884, 0.0676], ["S", 0.5689, 0.4567, 0.0011], ["S", 0.5686, 0.4566, 0.1347], ["W", 0.9013, 0.2889, 0.0676], ["S", 0.5678, 0.9564, 0.001], ["S", 0.5688, 0.9555, 0.1344], ["O", 0.4452, 0.6933, 0.2579], ["Zr", 0.4197, 0.569, 0.8066], ["Zr", 0.7541, 0.6013, 0.5744], ["O", 0.1043, 0.4614, 0.6254], ["O", 0.3338, 0.8899, 0.4584], ["O", 0.367, 0.3657, 0.8275], ["O", 0.5061, 0.2065, 0.648], ["O", 0.7214, 0.8935, 0.771], ["O", 0.3111, 0.3647, 0.4367], ["O", 0.0416, 0.3071, 0.7449], ["O", 0.5929, 0.6775, 0.3788], ["Zr", 0.3154, 0.2162, 0.6265], ["O", 0.9452, 0.6281, 0.5796], ["Zr", 0.3627, 0.4749, 0.5194], ["O", 0.6761, 0.5663, 0.6565], ["O", 0.6438, 0.0191, 0.4236], ["O", 0.4277, 0.6535, 0.5734], ["Zr", 0.3511, 0.789, 0.5434], ["Zr", 0.7404, 0.745, 0.7151], ["O", 0.5862, 0.4189, 0.4133], ["O", 0.4146, 0.4168, 0.3181], ["O", 0.6851, 0.9319, 0.8765], ["O", 0.0764, 0.9611, 0.5402], ["Zr", 0.093, 0.9042, 0.7632], ["O", 0.817, 0.9422, 0.6644], ["Zr", 0.9444, 0.5046, 0.5158], ["O", 0.5254, 0.0203, 0.7305], ["O", 0.374, 0.2916, 0.7067], ["Zr", 0.107, 0.9563, 0.3551], ["O", 0.0253, 0.4868, 0.4332], ["O", 0.9385, 0.1328, 0.4455], ["O", 0.3228, 0.4811, 0.7316], ["O", 0.1992, 0.5119, 0.8312], ["O", 0.0753, 0.2184, 0.8457], ["O", 0.0962, 0.1538, 0.6286], ["O", 0.4891, 0.0598, 0.8519], ["O", 0.8664, 0.0621, 0.5488], ["O", 0.5517, 0.7264, 0.6718], ["O", 0.3749, 0.2269, 0.5401], ["Zr", 0.9957, 0.9383, 0.6237], ["O", 0.1731, 0.5997, 0.7129], ["Zr", 0.092, 0.3252, 0.4135], ["O", 0.2301, 0.5239, 0.3692], ["O", 0.6242, 0.2014, 0.3485], ["Zr", 0.751, 0.636, 0.4106], ["O", 0.3317, 0.9532, 0.5703], ["O", 0.0359, 0.9351, 0.2783], ["O", 0.3245, 0.0674, 0.3465], ["O", 0.5939, 0.3517, 0.8931], ["Zr", 0.7744, 0.4695, 0.8515], ["O", 0.875, 0.2228, 0.6586], ["O", 0.2395, 0.8575, 0.7316], ["O", 0.559, 0.6448, 0.8768], ["Zr", 0.4171, 0.5964, 0.3295], ["Zr", 0.8709, 0.0946, 0.7289], ["O", 0.3365, 0.7723, 0.6331], ["O", 0.5788, 0.8952, 0.522], ["O", 0.7403, 0.803, 0.4677], ["Zr", 0.3805, 0.9613, 0.6673], ["O", 0.5998, 0.5728, 0.7625], ["O", 0.7991, 0.8027, 0.5796], ["Zr", 0.0407, 0.2778, 0.5846], ["O", 0.1066, 0.7843, 0.8253], ["Zr", 0.211, 0.2595, 0.769], ["Zr", 0.9781, 0.4307, 0.6993], ["O", 0.947, 0.2985, 0.3541], ["Zr", 0.7447, 0.1195, 0.498], ["O", 0.3006, 0.3979, 0.6034], ["Zr", 0.8137, 0.3606, 0.3741], ["O", 0.1369, 0.3633, 0.5086], ["Zr", 0.5885, 0.3287, 0.4944], ["O", 0.7962, 0.163, 0.7943], ["O", 0.1519, 0.044, 0.4387], ["O", 0.703, 0.3936, 0.5683], ["O", 0.813, 0.5764, 0.4831], ["O", 0.3787, 0.6531, 0.4689], ["O", 0.5593, 0.5034, 0.5226], ["O", 0.4231, 0.8049, 0.3726], ["O", 0.8778, 0.3066, 0.5533], ["Zr", 0.1995, 0.6884, 0.7906], ["O", 0.4164, 0.7619, 0.8011], ["Zr", 0.2796, 0.0299, 0.5016], ["O", 0.9511, 0.8, 0.6855], ["Zr", 0.593, 0.3955, 0.7086], ["Zr", 0.5702, 0.81, 0.4381], ["O", 0.8828, 0.3919, 0.8886], ["O", 0.5994, 0.1514, 0.5343], ["O", 0.7645, 0.3136, 0.4577], ["Zr", 0.9454, 0.9656, 0.4763], ["O", 0.1479, 0.1889, 0.3529], ["Zr", 0.6442, 0.8593, 0.6048], ["O", 0.9688, 0.9583, 0.882], ["Zr", 0.9879, 0.3459, 0.8328], ["Zr", 0.2178, 0.6752, 0.42], ["O", 0.2531, 0.0996, 0.7975], ["Zr", 0.6964, 0.228, 0.6175], ["Zr", 0.473, 0.0264, 0.3831], ["O", 0.7731, 0.3869, 0.6818], ["O", 0.7996, 0.6446, 0.8832], ["O", 0.9533, 0.4899, 0.7832], ["O", 0.1216, 0.7643, 0.369], ["Zr", 0.7788, 0.8055, 0.8535], ["Zr", 0.3237, 0.582, 0.6577], ["O", 0.2135, 0.0147, 0.6547], ["O", 0.6222, 0.3355, 0.7859], ["O", 0.6041, 0.0127, 0.6263], ["Zr", 0.583, 0.9801, 0.8047], ["O", 0.1575, 0.6605, 0.5096], ["O", 0.9256, 0.8401, 0.3999], ["O", 0.0354, 0.0646, 0.7424], ["O", 0.8483, 0.5597, 0.3608], ["O", 0.8738, 0.7814, 0.7842], ["O", 0.445, 0.1587, 0.4429], ["Zr", 0.3862, 0.2822, 0.3795], ["Zr", 0.4553, 0.217, 0.8385], ["H", 0.0226, 0.6869, 0.3614], ["H", 0.0113, 0.943, 0.2396], ["H", 0.1324, 0.209, 0.3142], ["H", 0.4357, 0.6706, 0.2177], ["H", 0.0379, 0.1238, 0.8632], ["H", 0.0368, 0.9301, 0.8917], ["H", 0.6481, 0.9282, 0.9142], ["H", 0.5685, 0.5697, 0.8943]]}, "definitions": "The barrier for holes is the channel's valence edge less the insulator's, and that for electrons is the insulator's conduction edge less the channel's. By our own rule, the glass's valence edge passes over one filled level for every 20 anions, which in oxides usually puts it 0.2 to 0.7 eV under the highest, and with nitrogen can put it further. Its conduction edge passes over up to as many empty levels that are spread over fewer than ten atoms.", "run_times": ["r²SCAN and HSE06 on the channel in our DFT code, 2 runs (3 to 12 atoms): 22 to 28 s each on 16 vCPUs (AMD EPYC, Intel Xeon).", "melt, quench and vibrations of the glass with PET-MAD, 6 runs (99 atoms): 888 to 1,535 s each on 4 vCPUs (AMD EPYC, Intel Xeon).", "r²SCAN relaxation of the glass in our DFT code, 6 runs (99 atoms): 70 to 394 s each on 16 vCPUs (AMD EPYC, Intel Xeon).", "levels of the glass in our DFT code, once with HSE06 and twice with dielectric-dependent PBE0, 6 runs (99 atoms): 195 to 486 s each on 16 vCPUs (AMD EPYC, Intel Xeon).", "melt and quench of the film with PET-MAD, 16 runs (123 atoms): 1,994 to 2,267 s each on 4 vCPUs (AMD EPYC).", "relaxation of the sheet on the film with PET-MAD and D3, 16 runs (159 atoms): 308 to 803 s each on 4 vCPUs (AMD EPYC, Intel Xeon).", "r²SCAN+rVV10 relaxation of the stack in our DFT code, 16 runs (159 atoms): 62 to 184 s each on 16 vCPUs (AMD EPYC, Intel Xeon)."]}